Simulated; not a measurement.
{"material": "amorphous Nb₂O₅ on InSb", "family": "amorphous insulators on silicon, germanium and other cubic channels", "design": {"channel": "InSb", "host": "Nb", "guest": null, "share": 0.5, "nitrogen": 0}, "what": "one periodic stack of amorphous Nb₂O₅ and InSb(001), with two interfaces", "formula": "In48Nb50O137Sb40", "method": "A stack is periodic, with two abrupt interfaces on InSb(001), and has no native oxide, interlayer, hydrogen or fixed charge. Both of the channel's faces end in In. The insulator has just enough extra anions to take the electrons of the faces' cut bonds. The insulator was melted and quenched between the faces by the learned potential PET-MAD, with every mass set to 25 u, under restraints that keep the channel whole, its back bonds free of anions, the anions apart and the film unpolarised. Then r²SCAN relaxed it for up to about eight steps at one k-point, with the channel's inner planes held, and lined up the two sides by the potentials at their atoms. The insulator's edges are medians over 6 cells of the glass alone, which PET-MAD quenched and r²SCAN relaxed. They are from PBE0 with 1/ε∞ of exact exchange, in one snapshot of PET-MAD's zero-point and 300 K vibrations. The channel's edges are HSE06's at r²SCAN's lattice, with the valence edge raised as spin–orbit coupling raises r²SCAN's. The code is our DFT code, but for the channel's lattice and spin–orbit shift and the glass's ε∞, which are VASP's.", "check_against_measurements": {"summary": "This method failed its check, against internal photoemission from one group on 12 channels and photoemission from seven groups on silicon. Between channels, a change in the insulator's conduction edge over the channel's valence edge was 0.68 eV off (root mean square), where 0.5 was allowed and predicting no change gives 0.70. A change of insulator was 0.69 eV off for electrons, against 0.64, and 0.87 for holes, against 0.92. Without silica, both were about twice as far off as predicting no change. Against internal photoemission, the conduction edges of insulators other than silica lay 0.5 eV too low on silicon, on average, and 0.5 eV too high on germanium. Barriers for holes were 0.7 eV too high on average, and Al₂O₃'s and HfO₂'s on silicon 0.9 to 2.3 eV too high. Nine of the alloy channels weren't compared, SiGe among them. The channel's gap, which the barrier for electrons subtracts, is unchecked, as are the density, the permittivity and the bonds.", "properties": {}}, "caveats": ["The potential feels no long-range field, and it sets where the ions near the interface end up, and so the interface's dipole. Melting eight pairs again in r²SCAN moved their mean barriers by up to 0.7 eV, and the standard errors leave that out.", "A stack has a gap if r²SCAN gives it over 0.3 eV at its one k-point. The others are averaged in, and the mean is unsound if they are the majority.", "By our own rule, a cell is partly crystallised if its cations' strongest Bragg peak is over half a perfect crystal's. Glassy ones have 0.15 to 0.4 of it, and some lie between.", "The hybrid's gaps of these glasses can miss those of real films by about 2 eV either way. Silica's is 9.9 eV against a measured 8.9 (Afanas'ev and Stesmans, 2000)."], "caution": "Some of these results are doubtful; see the notes after them.", "this_stack": {"electron_barrier_ev": 1.359, "hole_barrier_ev": 3.893, "r2scan_gap_at_one_k_point_ev": 0.716}, "mean_of_all_stacks": {"electron_barrier_ev": 1.761, "hole_barrier_ev": 3.491, "percent_with_a_gap": 100.0}, "partly_crystallised": false, "strongest_bragg_peak_of_the_cations": 0.229, "mean_atom_of_the_channel_faces": {"bonds_to_insulator_anions": 2.562, "bonds_to_insulator_cations": 0.25, "bonds_along_the_face": 0.0, "share_with_under_four_bonds": 0.0}, "largest_force_left_ev_angstrom": 0.219, "quench_ps": 13.8, "structure_from_learned_potential": {"lattice_angstrom": [[13.113, 0.0, 0.0], [0.0, 13.113, 0.0], [0.0, 0.0, 39.644]], "sites_fractional": [["In", 0.0332, 0.0497, 0.4241], ["In", 0.2357, 0.2805, 0.4113], ["In", 0.9754, 0.4793, 0.403], ["In", 0.2581, 0.7484, 0.406], ["In", 0.4612, 0.9746, 0.4071], ["In", 0.7897, 0.2651, 0.4256], ["In", 0.4755, 0.4704, 0.4119], ["In", 0.6977, 0.7658, 0.423], ["Sb", 0.12, 0.3787, 0.3625], ["Sb", 0.362, 0.1354, 0.3739], ["Sb", 0.1145, 0.8825, 0.3755], ["Sb", 0.3877, 0.6213, 0.3686], ["Sb", 0.6286, 0.3575, 0.3759], ["Sb", 0.8789, 0.1246, 0.3778], ["Sb", 0.6186, 0.8797, 0.3707], ["Sb", 0.8571, 0.6337, 0.3709], ["In", 0.9926, 0.2422, 0.3298], ["In", 0.2445, 0.997, 0.3325], ["In", 0.997, 0.7462, 0.3325], ["In", 0.2551, 0.5059, 0.3286], ["In", 0.4997, 0.2483, 0.3319], ["In", 0.7558, 0.0049, 0.3318], ["In", 0.5032, 0.7509, 0.3285], ["In", 0.7443, 0.4956, 0.3325], ["Sb", 0.125, 0.125, 0.2894], ["Sb", 0.375, 0.375, 0.2894], ["Sb", 0.125, 0.625, 0.2894], ["Sb", 0.375, 0.875, 0.2894], ["Sb", 0.625, 0.125, 0.2894], ["Sb", 0.875, 0.375, 0.2894], ["Sb", 0.625, 0.625, 0.2894], ["Sb", 0.875, 0.875, 0.2894], ["In", 0.0, 0.0, 0.2481], ["In", 0.25, 0.25, 0.2481], ["In", 0.0, 0.5, 0.2481], ["In", 0.25, 0.75, 0.2481], ["In", 0.5, 0.0, 0.2481], ["In", 0.75, 0.25, 0.2481], ["In", 0.5, 0.5, 0.2481], ["In", 0.75, 0.75, 0.2481], ["Sb", 0.125, 0.375, 0.2067], ["Sb", 0.375, 0.125, 0.2067], ["Sb", 0.125, 0.875, 0.2067], ["Sb", 0.375, 0.625, 0.2067], ["Sb", 0.625, 0.375, 0.2067], ["Sb", 0.875, 0.125, 0.2067], ["Sb", 0.625, 0.875, 0.2067], ["Sb", 0.875, 0.625, 0.2067], ["In", 0.0, 0.25, 0.1654], ["In", 0.25, 0.0, 0.1654], ["In", 0.0, 0.75, 0.1654], ["In", 0.25, 0.5, 0.1654], ["In", 0.5, 0.25, 0.1654], ["In", 0.75, 0.0, 0.1654], ["In", 0.5, 0.75, 0.1654], ["In", 0.75, 0.5, 0.1654], ["Sb", 0.125, 0.125, 0.124], ["Sb", 0.375, 0.375, 0.124], ["Sb", 0.125, 0.625, 0.124], ["Sb", 0.375, 0.875, 0.124], ["Sb", 0.625, 0.125, 0.124], ["Sb", 0.875, 0.375, 0.124], ["Sb", 0.625, 0.625, 0.124], ["Sb", 0.875, 0.875, 0.124], ["In", 0.0064, 0.9901, 0.0834], ["In", 0.2549, 0.2483, 0.0824], ["In", 0.0004, 0.5017, 0.0802], ["In", 0.248, 0.7468, 0.0805], ["In", 0.4981, 0.0027, 0.0825], ["In", 0.7531, 0.248, 0.0818], ["In", 0.4917, 0.5101, 0.0828], ["In", 0.7522, 0.7448, 0.0823], ["Sb", 0.1404, 0.3767, 0.039], ["Sb", 0.3804, 0.1314, 0.0392], ["Sb", 0.0998, 0.8519, 0.0382], ["Sb", 0.3948, 0.6492, 0.0395], ["Sb", 0.6099, 0.3678, 0.0434], ["Sb", 0.9025, 0.1337, 0.0438], ["Sb", 0.6541, 0.9033, 0.0472], ["Sb", 0.8445, 0.595, 0.0399], ["In", 0.0581, 0.2134, 0.0001], ["In", 0.222, 0.0101, 0.013], ["In", 0.9163, 0.7415, 0.996], ["In", 0.2946, 0.4912, 0.0044], ["In", 0.4957, 0.2665, 0.9903], ["In", 0.8043, 0.0111, 0.9977], ["In", 0.5351, 0.8205, 0.9977], ["In", 0.6985, 0.4454, 0.9852], ["Nb", 0.4202, 0.882, 0.8801], ["O", 0.9747, 0.8743, 0.5235], ["O", 0.9904, 0.9195, 0.599], ["O", 0.6331, 0.0298, 0.5087], ["O", 0.5075, 0.7858, 0.9015], ["O", 0.4823, 0.9787, 0.4589], ["O", 0.8396, 0.2511, 0.9035], ["O", 0.9941, 0.9276, 0.4541], ["O", 0.4774, 0.3554, 0.9166], ["Nb", 0.2309, 0.4626, 0.7946], ["Nb", 0.7476, 0.5288, 0.4579], ["O", 0.1527, 0.3643, 0.4551], ["O", 0.8653, 0.6868, 0.9458], ["O", 0.1394, 0.9806, 0.6311], ["O", 0.7357, 0.3718, 0.691], ["O", 0.7457, 0.2423, 0.7507], ["O", 0.6857, 0.3672, 0.892], ["O", 0.2769, 0.9533, 0.9668], ["O", 0.6816, 0.6086, 0.4266], ["O", 0.4222, 0.5284, 0.7335], ["O", 0.5078, 0.1677, 0.9477], ["O", 0.305, 0.9453, 0.9012], ["Nb", 0.0158, 0.0544, 0.6113], ["Nb", 0.5066, 0.0879, 0.8516], ["O", 0.9801, 0.1379, 0.4741], ["O", 0.7819, 0.2545, 0.844], ["O", 0.5002, 0.9435, 0.9646], ["O", 0.2824, 0.0459, 0.47], ["O", 0.1137, 0.1419, 0.7928], ["O", 0.4879, 0.6368, 0.5302], ["O", 0.0498, 0.2815, 0.7114], ["Nb", 0.4612, 0.3978, 0.7525], ["O", 0.4586, 0.6708, 0.8059], ["O", 0.7216, 0.1784, 0.5477], ["O", 0.0517, 0.4913, 0.5611], ["Nb", 0.2256, 0.2736, 0.8955], ["O", 0.8245, 0.4759, 0.9558], ["O", 0.5952, 0.8258, 0.5357], ["O", 0.4306, 0.2534, 0.7617], ["Nb", 0.9565, 0.4331, 0.7886], ["Nb", 0.8247, 0.2079, 0.5779], ["O", 0.8392, 0.4429, 0.7571], ["Nb", 0.1233, 0.2041, 0.6797], ["O", 0.2775, 0.7718, 0.7766], ["O", 0.1752, 0.882, 0.5622], ["Nb", 0.8276, 0.3743, 0.8711], ["O", 0.3014, 0.0751, 0.7837], ["Nb", 0.0202, 0.6011, 0.4761], ["O", 0.8276, 0.745, 0.5136], ["Nb", 0.0399, 0.6279, 0.5809], ["Nb", 0.5957, 0.2823, 0.9145], ["O", 0.2114, 0.5338, 0.7555], ["O", 0.2741, 0.524, 0.9531], ["O", 0.0633, 0.5292, 0.6221], ["O", 0.8753, 0.1064, 0.6069], ["O", 0.7302, 0.3942, 0.4496], ["O", 0.5269, 0.5062, 0.4602], ["Nb", 0.7862, 0.5793, 0.9266], ["Nb", 0.1045, 0.5989, 0.7304], ["O", 0.0069, 0.5561, 0.761], ["O", 0.8917, 0.111, 0.535], ["O", 0.2553, 0.1274, 0.6681], ["O", 0.7045, 0.7069, 0.9078], ["O", 0.1866, 0.2423, 0.8516], ["O", 0.1225, 0.3193, 0.9214], ["O", 0.5031, 0.0139, 0.8952], ["O", 0.7402, 0.5402, 0.6359], ["Nb", 0.2664, 0.7746, 0.7294], ["O", 0.3216, 0.4217, 0.4267], ["Nb", 0.4115, 0.6141, 0.6956], ["O", 0.8875, 0.8732, 0.9116], ["O", 0.0292, 0.131, 0.6557], ["O", 0.0854, 0.5522, 0.4345], ["O", 0.8113, 0.5206, 0.8847], ["O", 0.7599, 0.1796, 0.4707], ["Nb", 0.4039, 0.8286, 0.6297], ["O", 0.4682, 0.7062, 0.9671], ["O", 0.3912, 0.294, 0.6394], ["O", 0.4639, 0.3483, 0.706], ["O", 0.6749, 0.1457, 0.9113], ["O", 0.2712, 0.6304, 0.4428], ["O", 0.5148, 0.4079, 0.5254], ["O", 0.0302, 0.7409, 0.481], ["O", 0.8257, 0.8617, 0.9785], ["Nb", 0.7308, 0.3666, 0.7397], ["O", 0.1772, 0.0131, 0.8485], ["O", 0.2144, 0.8385, 0.4876], ["O", 0.8894, 0.5496, 0.4503], ["O", 0.5353, 0.6182, 0.6022], ["O", 0.1178, 0.1843, 0.4318], ["Nb", 0.337, 0.7029, 0.8164], ["O", 0.9337, 0.5667, 0.5136], ["Nb", 0.1116, 0.2329, 0.7573], ["Nb", 0.0384, 0.1117, 0.5204], ["O", 0.2533, 0.9062, 0.7073], ["O", 0.1706, 0.1435, 0.7237], ["O", 0.6322, 0.3188, 0.9605], ["O", 0.8667, 0.0525, 0.8769], ["O", 0.9016, 0.4035, 0.6499], ["O", 0.6491, 0.767, 0.9632], ["Nb", 0.3227, 0.0196, 0.6878], ["Nb", 0.0361, 0.4397, 0.6548], ["O", 0.4205, 0.8907, 0.5103], ["O", 0.462, 0.5712, 0.9158], ["Nb", 0.38, 0.4631, 0.93], ["O", 0.1061, 0.2306, 0.5106], ["O", 0.2646, 0.5756, 0.8227], ["O", 0.9452, 0.3274, 0.4309], ["O", 0.2688, 0.8205, 0.621], ["Nb", 0.7615, 0.8226, 0.9337], ["O", 0.3651, 0.1268, 0.8444], ["O", 0.8759, 0.4287, 0.8263], ["Nb", 0.4232, 0.1146, 0.7667], ["O", 0.3276, 0.4873, 0.4937], ["Nb", 0.2254, 0.1149, 0.8269], ["O", 0.6869, 0.9354, 0.9237], ["O", 0.1013, 0.7057, 0.5467], ["O", 0.962, 0.3808, 0.8871], ["Nb", 0.1295, 0.8593, 0.6056], ["O", 0.2519, 0.6472, 0.7042], ["Nb", 0.9767, 0.2667, 0.9195], ["O", 0.0649, 0.1121, 0.5732], ["Nb", 0.2189, 0.0175, 0.9318], ["Nb", 0.0408, 0.2768, 0.4651], ["Nb", 0.952, 0.0023, 0.9145], ["O", 0.4214, 0.718, 0.6556], ["O", 0.7614, 0.2968, 0.6106], ["O", 0.0798, 0.728, 0.6158], ["O", 0.8364, 0.782, 0.4455], ["O", 0.6589, 0.0648, 0.8466], ["O", 0.2681, 0.1545, 0.9174], ["O", 0.7154, 0.568, 0.502], ["O", 0.6483, 0.5613, 0.947], ["O", 0.9618, 0.2781, 0.965], ["O", 0.1348, 0.5448, 0.4952], ["O", 0.3382, 0.7769, 0.857], ["O", 0.5357, 0.2115, 0.8715], ["O", 0.6468, 0.7562, 0.6419], ["O", 0.4053, 0.957, 0.6553], ["O", 0.1113, 0.7385, 0.7336], ["O", 0.9286, 0.2971, 0.5651], ["O", 0.9005, 0.0472, 0.9533], ["Nb", 0.469, 0.5095, 0.5032], ["Nb", 0.6172, 0.6285, 0.6402], ["Nb", 0.5544, 0.6811, 0.9323], ["O", 0.5948, 0.3977, 0.6421], ["Nb", 0.4561, 0.3876, 0.6601], ["O", 0.3471, 0.8677, 0.4272], ["O", 0.8139, 0.9685, 0.4884], ["Nb", 0.5599, 0.9105, 0.4953], ["O", 0.5179, 0.0847, 0.7981], ["O", 0.2095, 0.3241, 0.7695], ["O", 0.1169, 0.0006, 0.5135], ["O", 0.5516, 0.5922, 0.6829], ["O", 0.6197, 0.8231, 0.4657], ["O", 0.6923, 0.6668, 0.5655], ["O", 0.5998, 0.4108, 0.7602], ["O", 0.8204, 0.4739, 0.5529], ["O", 0.4607, 0.9344, 0.8403], ["O", 0.3008, 0.3953, 0.8949], ["Nb", 0.8028, 0.6311, 0.5369], ["Nb", 0.2326, 0.5045, 0.4577], ["O", 0.0554, 0.529, 0.6922], ["O", 0.1483, 0.1043, 0.9766], ["O", 0.1307, 0.3285, 0.6526], ["O", 0.9589, 0.3651, 0.4965], ["O", 0.4171, 0.0598, 0.7203], ["O", 0.4033, 0.747, 0.7211], ["O", 0.0275, 0.142, 0.9059], ["Nb", 0.9005, 0.8558, 0.4788], ["Nb", 0.7423, 0.4003, 0.6443], ["Nb", 0.1094, 0.8395, 0.5206], ["Nb", 0.9431, 0.4242, 0.5395], ["Nb", 0.7638, 0.095, 0.5062], ["Nb", 0.7547, 0.1374, 0.8708], ["O", 0.9875, 0.304, 0.7748], ["O", 0.0916, 0.9566, 0.9226], ["O", 0.6703, 0.0636, 0.9779], ["O", 0.0955, 0.4468, 0.8097], ["O", 0.9066, 0.6534, 0.5761], ["Nb", 0.5559, 0.7146, 0.5617], ["O", 0.375, 0.4235, 0.7903], ["O", 0.371, 0.5073, 0.6645], ["O", 0.4723, 0.8113, 0.5895], ["Nb", 0.5788, 0.0391, 0.9438], ["Nb", 0.3299, 0.9238, 0.4731], ["O", 0.405, 0.397, 0.9757]]}, "structure_after_r2scan": {"lattice_angstrom": [[13.113, 0.0, 0.0], [0.0, 13.113, 0.0], [0.0, 0.0, 39.644]], "sites_fractional": [["In", 0.0279, 0.0619, 0.4222], ["In", 0.2329, 0.288, 0.4134], ["In", 0.9725, 0.4926, 0.4046], ["In", 0.2553, 0.7563, 0.4057], ["In", 0.4613, 0.9855, 0.4047], ["In", 0.7759, 0.283, 0.4247], ["In", 0.4688, 0.4842, 0.4155], ["In", 0.6871, 0.7774, 0.4248], ["Sb", 0.117, 0.3871, 0.3648], ["Sb", 0.3572, 0.1444, 0.3741], ["Sb", 0.1105, 0.8889, 0.3766], ["Sb", 0.3831, 0.6267, 0.3692], ["Sb", 0.6205, 0.3699, 0.3777], ["Sb", 0.8735, 0.1384, 0.3778], ["Sb", 0.618, 0.8862, 0.3701], ["Sb", 0.8534, 0.6428, 0.3722], ["In", 0.9956, 0.2464, 0.3301], ["In", 0.2442, 0.9979, 0.3326], ["In", 0.9971, 0.747, 0.3324], ["In", 0.255, 0.5062, 0.3286], ["In", 0.5011, 0.2509, 0.3322], ["In", 0.7606, 0.0101, 0.3318], ["In", 0.504, 0.7515, 0.3286], ["In", 0.7472, 0.4998, 0.3328], ["Sb", 0.125, 0.125, 0.2894], ["Sb", 0.375, 0.375, 0.2894], ["Sb", 0.125, 0.625, 0.2894], ["Sb", 0.375, 0.875, 0.2894], ["Sb", 0.625, 0.125, 0.2894], ["Sb", 0.875, 0.375, 0.2894], ["Sb", 0.625, 0.625, 0.2894], ["Sb", 0.875, 0.875, 0.2894], ["In", 0.0, 0.0, 0.2481], ["In", 0.25, 0.25, 0.2481], ["In", 0.0, 0.5, 0.2481], ["In", 0.25, 0.75, 0.2481], ["In", 0.5, 0.0, 0.2481], ["In", 0.75, 0.25, 0.2481], ["In", 0.5, 0.5, 0.2481], ["In", 0.75, 0.75, 0.2481], ["Sb", 0.125, 0.375, 0.2067], ["Sb", 0.375, 0.125, 0.2067], ["Sb", 0.125, 0.875, 0.2067], ["Sb", 0.375, 0.625, 0.2067], ["Sb", 0.625, 0.375, 0.2067], ["Sb", 0.875, 0.125, 0.2067], ["Sb", 0.625, 0.875, 0.2067], ["Sb", 0.875, 0.625, 0.2067], ["In", 0.0, 0.25, 0.1654], ["In", 0.25, 0.0, 0.1654], ["In", 0.0, 0.75, 0.1654], ["In", 0.25, 0.5, 0.1654], ["In", 0.5, 0.25, 0.1654], ["In", 0.75, 0.0, 0.1654], ["In", 0.5, 0.75, 0.1654], ["In", 0.75, 0.5, 0.1654], ["Sb", 0.125, 0.125, 0.124], ["Sb", 0.375, 0.375, 0.124], ["Sb", 0.125, 0.625, 0.124], ["Sb", 0.375, 0.875, 0.124], ["Sb", 0.625, 0.125, 0.124], ["Sb", 0.875, 0.375, 0.124], ["Sb", 0.625, 0.625, 0.124], ["Sb", 0.875, 0.875, 0.124], ["In", 0.0069, 0.9883, 0.0839], ["In", 0.2555, 0.2489, 0.0822], ["In", 0.0016, 0.4993, 0.0801], ["In", 0.249, 0.7451, 0.0808], ["In", 0.5015, 0.0007, 0.0827], ["In", 0.7539, 0.2475, 0.0821], ["In", 0.4932, 0.509, 0.0829], ["In", 0.7556, 0.741, 0.0823], ["Sb", 0.1427, 0.3757, 0.0373], ["Sb", 0.3822, 0.1284, 0.0386], ["Sb", 0.0958, 0.8453, 0.0383], ["Sb", 0.3965, 0.6489, 0.0389], ["Sb", 0.6074, 0.3626, 0.0431], ["Sb", 0.8996, 0.1283, 0.0437], ["Sb", 0.6533, 0.8963, 0.0462], ["Sb", 0.8415, 0.5859, 0.0396], ["In", 0.0582, 0.2066, 0.0019], ["In", 0.2234, 0.002, 0.0163], ["In", 0.9178, 0.733, 0.9961], ["In", 0.2996, 0.4888, 0.0035], ["In", 0.4956, 0.259, 0.9889], ["In", 0.801, 0.001, 0.9986], ["In", 0.532, 0.81, 0.9971], ["In", 0.6943, 0.4395, 0.9846], ["Nb", 0.4127, 0.8768, 0.8824], ["O", 0.9745, 0.9252, 0.5208], ["O", 0.9758, 0.9164, 0.5927], ["O", 0.6193, 0.0489, 0.5086], ["O", 0.5062, 0.7801, 0.9009], ["O", 0.4809, 0.9916, 0.4568], ["O", 0.843, 0.2382, 0.9029], ["O", 0.9775, 0.9405, 0.4518], ["O", 0.4837, 0.3525, 0.9151], ["Nb", 0.2365, 0.4566, 0.7931], ["Nb", 0.7427, 0.5463, 0.4594], ["O", 0.139, 0.3795, 0.4578], ["O", 0.8636, 0.6765, 0.9461], ["O", 0.1248, 0.9724, 0.6255], ["O", 0.7331, 0.3686, 0.691], ["O", 0.7347, 0.2395, 0.7507], ["O", 0.6898, 0.3507, 0.8903], ["O", 0.2762, 0.9404, 0.97], ["O", 0.6721, 0.6192, 0.4275], ["O", 0.4307, 0.5426, 0.7352], ["O", 0.5098, 0.1604, 0.9457], ["O", 0.3039, 0.9449, 0.9043], ["Nb", 0.0038, 0.0488, 0.6071], ["Nb", 0.5116, 0.0742, 0.8515], ["O", 0.9681, 0.1467, 0.4723], ["O", 0.7912, 0.2424, 0.8429], ["O", 0.5027, 0.9362, 0.9644], ["O", 0.2805, 0.06, 0.4611], ["O", 0.1174, 0.1216, 0.7904], ["O", 0.4752, 0.6607, 0.5336], ["O", 0.0467, 0.2425, 0.7138], ["Nb", 0.47, 0.4072, 0.7521], ["O", 0.4566, 0.6849, 0.809], ["O", 0.7089, 0.1935, 0.5479], ["O", 0.0397, 0.5046, 0.562], ["Nb", 0.2242, 0.2605, 0.8972], ["O", 0.8213, 0.4649, 0.9545], ["O", 0.5823, 0.85, 0.5382], ["O", 0.4743, 0.2595, 0.7625], ["Nb", 0.9672, 0.4217, 0.7889], ["Nb", 0.8168, 0.2155, 0.5766], ["O", 0.8535, 0.4267, 0.7563], ["Nb", 0.1206, 0.2012, 0.6755], ["O", 0.2717, 0.7819, 0.7808], ["O", 0.1745, 0.9033, 0.5578], ["Nb", 0.8321, 0.3626, 0.8711], ["O", 0.3103, 0.1111, 0.7807], ["Nb", 0.0124, 0.6223, 0.4783], ["O", 0.8299, 0.7695, 0.5188], ["Nb", 0.0245, 0.6404, 0.5821], ["Nb", 0.5967, 0.2717, 0.9143], ["O", 0.211, 0.5181, 0.7525], ["O", 0.2784, 0.52, 0.9519], ["O", 0.056, 0.5364, 0.6223], ["O", 0.8664, 0.111, 0.6046], ["O", 0.7252, 0.4118, 0.4526], ["O", 0.5144, 0.5239, 0.4641], ["Nb", 0.7862, 0.5696, 0.9258], ["Nb", 0.105, 0.6004, 0.7319], ["O", 0.0147, 0.5503, 0.7637], ["O", 0.8781, 0.1281, 0.5337], ["O", 0.2453, 0.131, 0.661], ["O", 0.7043, 0.6971, 0.9074], ["O", 0.1812, 0.2219, 0.854], ["O", 0.1222, 0.3107, 0.9229], ["O", 0.5072, 0.0027, 0.8949], ["O", 0.7342, 0.5429, 0.6358], ["Nb", 0.2569, 0.7856, 0.734], ["O", 0.3134, 0.4313, 0.4303], ["Nb", 0.4114, 0.6334, 0.6989], ["O", 0.8875, 0.8619, 0.9118], ["O", 0.0275, 0.1302, 0.651], ["O", 0.0785, 0.569, 0.437], ["O", 0.8119, 0.5081, 0.8839], ["O", 0.7463, 0.1951, 0.4696], ["Nb", 0.3785, 0.8411, 0.6308], ["O", 0.4659, 0.6985, 0.9647], ["O", 0.373, 0.3205, 0.6386], ["O", 0.4455, 0.3594, 0.707], ["O", 0.6784, 0.1347, 0.91], ["O", 0.265, 0.6412, 0.4439], ["O", 0.5011, 0.4349, 0.5305], ["O", 0.0217, 0.7646, 0.4853], ["O", 0.8229, 0.8511, 0.9788], ["Nb", 0.7355, 0.3647, 0.7394], ["O", 0.195, 0.9913, 0.8421], ["O", 0.2098, 0.8547, 0.4836], ["O", 0.8845, 0.5667, 0.4528], ["O", 0.5308, 0.6418, 0.6057], ["O", 0.111, 0.1986, 0.4337], ["Nb", 0.3325, 0.707, 0.8191], ["O", 0.9281, 0.589, 0.5164], ["Nb", 0.1258, 0.2145, 0.7567], ["Nb", 0.026, 0.1143, 0.5168], ["O", 0.2407, 0.9174, 0.7133], ["O", 0.1954, 0.1325, 0.7192], ["O", 0.6343, 0.3092, 0.9597], ["O", 0.8699, 0.041, 0.877], ["O", 0.8935, 0.4139, 0.6509], ["O", 0.6472, 0.7561, 0.9629], ["Nb", 0.2997, 0.0377, 0.6929], ["Nb", 0.0263, 0.4509, 0.6554], ["O", 0.4103, 0.9093, 0.5083], ["O", 0.463, 0.5637, 0.9133], ["Nb", 0.3816, 0.4557, 0.9287], ["O", 0.0834, 0.2396, 0.5123], ["O", 0.2681, 0.5744, 0.8189], ["O", 0.9348, 0.3404, 0.4317], ["O", 0.2528, 0.8115, 0.6145], ["Nb", 0.7609, 0.8118, 0.9344], ["O", 0.3682, 0.1188, 0.8438], ["O", 0.8866, 0.4159, 0.8261], ["Nb", 0.4388, 0.1243, 0.765], ["O", 0.3149, 0.5055, 0.4969], ["Nb", 0.2331, 0.1068, 0.8265], ["O", 0.6876, 0.9259, 0.9245], ["O", 0.0794, 0.7423, 0.5538], ["O", 0.964, 0.3704, 0.8884], ["Nb", 0.1144, 0.8535, 0.5987], ["O", 0.2484, 0.657, 0.7086], ["Nb", 0.9786, 0.2539, 0.9206], ["O", 0.0528, 0.1071, 0.5695], ["Nb", 0.2146, 0.011, 0.9372], ["Nb", 0.0289, 0.2906, 0.4654], ["Nb", 0.953, 0.989, 0.9156], ["O", 0.4037, 0.7379, 0.6594], ["O", 0.7538, 0.303, 0.6114], ["O", 0.0632, 0.7315, 0.6185], ["O", 0.8233, 0.7897, 0.4499], ["O", 0.6617, 0.0562, 0.8457], ["O", 0.2679, 0.1469, 0.9209], ["O", 0.7111, 0.5966, 0.5027], ["O", 0.6476, 0.5516, 0.9459], ["O", 0.96, 0.2648, 0.9657], ["O", 0.125, 0.5664, 0.4977], ["O", 0.329, 0.768, 0.8617], ["O", 0.5346, 0.1983, 0.8712], ["O", 0.6678, 0.7636, 0.6432], ["O", 0.3673, 0.9622, 0.658], ["O", 0.1064, 0.7388, 0.7391], ["O", 0.9162, 0.3116, 0.5656], ["O", 0.8994, 0.0341, 0.9538], ["Nb", 0.4548, 0.5328, 0.5067], ["Nb", 0.6208, 0.6419, 0.6413], ["Nb", 0.5533, 0.6724, 0.9306], ["O", 0.5848, 0.408, 0.6449], ["Nb", 0.4443, 0.4049, 0.6612], ["O", 0.3503, 0.8747, 0.425], ["O", 0.7991, 0.9846, 0.488], ["Nb", 0.5498, 0.9267, 0.4952], ["O", 0.5172, 0.0703, 0.7974], ["O", 0.2171, 0.3126, 0.7699], ["O", 0.1287, 0.0221, 0.5071], ["O", 0.549, 0.6178, 0.6839], ["O", 0.6097, 0.8317, 0.4683], ["O", 0.6823, 0.6898, 0.5665], ["O", 0.6101, 0.4261, 0.7572], ["O", 0.8067, 0.489, 0.5515], ["O", 0.4468, 0.927, 0.8413], ["O", 0.3016, 0.3808, 0.8954], ["Nb", 0.7947, 0.6519, 0.5388], ["Nb", 0.2238, 0.5176, 0.4595], ["O", 0.0477, 0.5373, 0.6935], ["O", 0.149, 0.0952, 0.9778], ["O", 0.1171, 0.3357, 0.6561], ["O", 0.9481, 0.3827, 0.4971], ["O", 0.4135, 0.0725, 0.7186], ["O", 0.3959, 0.7607, 0.7257], ["O", 0.0312, 0.1296, 0.9074], ["Nb", 0.8895, 0.874, 0.4798], ["Nb", 0.7324, 0.4036, 0.6446], ["Nb", 0.1068, 0.872, 0.5168], ["Nb", 0.9307, 0.4387, 0.54], ["Nb", 0.7493, 0.1123, 0.5055], ["Nb", 0.7604, 0.1276, 0.8704], ["O", 0.0084, 0.2952, 0.7756], ["O", 0.0916, 0.9443, 0.9255], ["O", 0.6717, 0.0607, 0.9772], ["O", 0.1062, 0.4375, 0.8104], ["O", 0.8895, 0.6608, 0.5805], ["Nb", 0.5463, 0.7393, 0.5642], ["O", 0.3825, 0.4202, 0.7893], ["O", 0.3667, 0.5267, 0.6678], ["O", 0.4678, 0.8324, 0.5949], ["Nb", 0.5819, 0.0305, 0.9433], ["Nb", 0.3261, 0.9389, 0.4688], ["O", 0.4075, 0.3917, 0.9743]]}, "definitions": "The barrier for holes is the channel's valence edge less the insulator's, and that for electrons is the insulator's conduction edge less the channel's. By our own rule, the glass's valence edge passes over one filled level for every 20 anions, which in oxides usually puts it 0.2 to 0.7 eV under the highest, and with nitrogen can put it further. Its conduction edge passes over up to as many empty levels that are spread over fewer than ten atoms.", "notes_on_the_results": {"caveats": ["The channel has next to no gap in this calculation, and any that the real one has would lower the barrier for electrons."]}, "run_times": ["r²SCAN and HSE06 on the channel's crystal in our DFT code (8 atoms): 59 s on 16 vCPUs (AMD EPYC).", "melt, quench and vibrations of the glass with PET-MAD, 6 runs (98 atoms): 1,696 to 1,790 s each on 4 vCPUs (Intel Xeon).", "r²SCAN relaxation of the glass in our DFT code, 6 runs (98 atoms): 217 to 749 s each on 16 vCPUs (AMD EPYC, Intel Xeon).", "levels of the glass in our DFT code, once with HSE06 and twice with dielectric-dependent PBE0, 6 runs (98 atoms): 242 to 459 s each on 16 vCPUs (AMD EPYC).", "melt and quench of the insulator on the channel with PET-MAD, 10 runs (275 atoms): 759 to 1,732 s each on 16 vCPUs (AMD EPYC, Intel Xeon).", "r²SCAN relaxation of the stack in our DFT code, 10 runs (275 atoms): 591 to 1,367 s each on 16 vCPUs (AMD EPYC, Intel Xeon)."]}